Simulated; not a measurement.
{"formula": "Ti3Ta3Pt2", "space_group": "R32", "property": "orbital make-up of the electronic states", "method": {"name": "r²SCAN, with Löwdin's projections of the states", "program": "our DFT code", "known_error": "In our tests on 61 crystals, our DFT code and VASP agreed within 0.05 eV on a centre and 1 point on a share nine times in ten, but another choice of orbitals often changes a share by 10 to 60% of itself, and typically moves a centre by 0.1 eV, or by 0.3 for an early metal's d and 0.7 for a metal's p."}, "notes": ["Our DFT code projects the states on free atoms' orbitals, made orthogonal by Löwdin's method, and our own script averages over energy, so counts and shares are approximate.", "A shell's centre is the mean energy of the middle 80% of its filled states, over all its element's atoms, and its marks are the means around their 10% and 90% points. Its count includes its share of the bonds, so a formally empty shell has one too.", "Energies are from the Fermi level, and states are counted down to −12 eV, or −17 for Ti 3d and Ta 5d. A shell may have gaps between its marks, so its centre is a mean and needn't be a level. Weight in a distant band can pull a mark far out, and the centre too.", "Densities of states are of both spins, and are converged to about 5%, except beside narrow peaks and in dips. Those at the Fermi level are averaged over about 0.1 eV, so beside a steep edge they take in its tail.", "The rest of the states lies in shells that aren't named, such as most elements' outer s, or in no orbital, as between the atoms. Most metals' empty p shells aren't projected on, so their neighbours' counts and shares take in part of that weight.", "These states are calculated without spin–orbit coupling, which would split Pt 5d and Ta 5d."], "structure": {"cell": {"a": 7.186, "c": 8.823}, "sites": [["Ti", "9d", 0.2473, 0, 0], ["Ta", "9e", 0.7477, 0, 0.5], ["Pt", "6c", 0, 0, 0.2499]], "relaxed_in": "r²SCAN", "starting_structure": "a calculated one from the Open Quantum Materials Database"}, "values": {"filled_shells": {"Ti 3d": {"electrons_per_atom": 2.9, "centre_eV": -1.59, "lower_mark_eV": -4.7, "upper_mark_eV": -0.4}, "Ta 5d": {"electrons_per_atom": 4.1, "centre_eV": -2.12, "lower_mark_eV": -5.0, "upper_mark_eV": -0.5}, "Pt 5d": {"electrons_per_atom": 8.7, "centre_eV": -4.39, "lower_mark_eV": -5.2, "upper_mark_eV": -2.6}}, "states_at_the_fermi_level_per_eV_per_atom": 0.5, "mean_states_per_eV_per_atom_in_ranges_from_the_fermi_level": {"−1.5 to 0 eV": 1.15, "−0.3 to 0 eV": 0.7, "0 to 0.3 eV": 0.45, "0 to 1.5 eV": 0.92}, "shares_at_the_fermi_level_percent": {"Ti 3d": 41, "Ta 5d": 37, "Pt 5d": 8, "the rest": 14}, "states_at_the_fermi_level_per_eV_per_atom_of_its_element": {"Ti 3d": 0.54, "Ta 5d": 0.49, "Pt 5d": 0.17}}, "ground_state": {"method": "r²SCAN", "program": "our DFT code", "energy_above_hull_meV_per_atom": 0, "magnetic_order": "none"}, "notes_on_the_results": {"notes": ["Within 1.5 eV of the Fermi level the density of states, per eV and atom and averaged over about 0.1 eV, is highest (1.65) at −1.35 eV. It stays above half of that from −1.83 to −0.43 eV, which reaches beyond those 1.5 eV. Within 1.5 eV of the Fermi level it is lowest (0.43) at +0.10 eV."]}, "run_times": {"this_property": ["Our DFT code, r²SCAN single point with density of states (8 atoms, 7×7×7 k-mesh, 13×13×13 k-mesh for the density of states): 21 s on 16 vCPUs (AMD EPYC)."]}}